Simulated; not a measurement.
{"formula": "CuAg3Zn4", "space_group": "P4/mmm", "property": "electric field gradients and quadrupole couplings", "method": {"name": "r²SCAN", "program": "dft", "known_error": "In our tests on 74 crystals, 83 quadrupole couplings of various elements lay typically 10% from the measured ones, and within 25% four times in five, though small ones can be far off."}, "notes": ["The gradients are for atoms at rest. Vzz is the tensor's principal value of largest size. A coupling is the size of eQVzz/h, for the isotope's tabulated quadrupole moment Q (Stone, IAEA, INDC(NDS)-0833, 2021). A site's number counts its element's sites in the structure's order."], "caution": "Some of these results are doubtful; see the notes after them.", "structure": {"cell": {"a": 2.968, "c": 13.389}, "sites": [["Cu", "1a", 0, 0, 0], ["Ag", "1b", 0, 0, 0.5], ["Ag", "2g", 0, 0, 0.2368], ["Zn", "2h", 0.5, 0.5, 0.1049], ["Zn", "2h", 0.5, 0.5, 0.3683]], "relaxed_in": "r²SCAN", "starting_structure": "a calculated one from the Alexandria database"}, "values": {"sites": {"Cu": {"Vzz_1e21_V_per_m2": 0.95, "asymmetry": 0.0, "Vzz_axis": "along c", "isotope": "63Cu", "quadrupole_coupling_size_MHz": 5.06, "highest_NQR_line_MHz": 2.53}, "Ag1": {"Vzz_1e21_V_per_m2": 2.77, "asymmetry": 0.0}, "Ag2": {"Vzz_1e21_V_per_m2": 1.27, "asymmetry": 0.0}, "Zn1": {"Vzz_1e21_V_per_m2": 0.38, "asymmetry": 0.0, "isotope": "67Zn", "quadrupole_coupling_size_MHz": 1.13, "highest_NQR_line_MHz": 0.339}, "Zn2": {"Vzz_1e21_V_per_m2": null}}}, "ground_state": {"method": "r²SCAN", "program": "dft", "energy_above_hull_meV_per_atom": 24, "magnetic_order": "none"}, "notes_on_the_results": {"notes": ["In 10²¹ V/m², Vzz comes out as −0.12 (asymmetry 0.00) at Zn2. That isn't given as a value, since it changes much with the k-points.", "At Cu, a coarser mesh of k-points changes the gradient by 19%.", "By Löwdin's projections, Cu's d orbitals hold 9.83 electrons, and dxy + dx²−y² − (dxz + dyz)/2 − dz² is −0.01, with z along the axis of Vzz. These counts move charge from anions to cations, so they compare only between sites with like neighbours, and to about 0.03 electron. A positive imbalance makes Vzz more positive, but uneven p orbitals, which aren't counted, often outweigh it.", "At Ag1, Ag2 and Zn1, a coarser mesh of k-points may change the gradient by up to a quarter, or by 0.04 × 10²¹ V/m² where it is small."]}, "run_times": {"this_property": ["r²SCAN single point with electric field gradients (8 atoms, 3,528 k-points): 17 s on 16 vCPUs (AMD EPYC).", "r²SCAN single point with electric field gradients (8 atoms, 1,536 k-points): 35 s on 4 vCPUs (AMD EPYC).", "r²SCAN single point (8 atoms, 864 k-points): 26 s on 4 vCPUs (AMD EPYC).", "Together these used 8.6 vCPU-minutes."]}}